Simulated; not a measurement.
{"formula": "SrNiCo2F8", "space_group": "P2/m", "property": "phonon spectrum", "method": {"name": "harmonic phonons by finite displacements in r²SCAN+U", "program": "Our DFT code for the forces and phonopy 4.13 for the interpolation, with our own scripts for the force constants and sums", "known_error": "In our tests of r²SCAN, 11 of 136 crystals with a measured structure had an imaginary mode, and in 7 crystals whose lowest mode was at 20i to 73i cm⁻¹, VASP's lay within 9 cm⁻¹ of it."}, "notes": ["The force constants are from frozen waves at 8 distinct wavevectors, on a superlattice that is at least 9 Å across.", "The LO–TO splitting is from Born charges and ε∞ found by perturbation theory in our DFT code with PBEsol+U, on the crystal as relaxed in PBEsol+U, with a U of 3.32 eV on Co and 6.2 eV on Ni, so the longitudinal modes and the highest frequency are less sure than the rest.", "The optical frequencies at Γ are without the shift of the longitudinal modes.", "The zone's boundary is listed only where a wave doubles the cell.", "The dispersion's lines are in the reciprocal axes of the conventional cell, and run from Γ up to the wave that doubles the primitive cell. A point with * is interpolated, which is least sure for the lowest branches, and can make a real mode imaginary. At ζ = 0 the longitudinal modes have their shift for that direction. On a superlattice under 10 Å across, a low mode with * can be off by half or more, as one was in our test of HfVGe.", "A negative frequency is an imaginary one.", "Wavevectors q are in the reciprocal axes of the conventional cell.", "The remaining notes are on the crystal's structure and ground state.", "In our tests on five chlorides and bromides, the gap in r²SCAN with a U was up to 1.5 eV too narrow. We have tested no fluoride, whose gap may be several eV too narrow.", "r²SCAN+U can choose the wrong magnetic order, or give one to a crystal that really has none."], "caution": "Some of these results are doubtful; see the notes after them.", "values": {"has_imaginary_modes": true, "most_imaginary_frequency_cm-1": -32, "most_imaginary_at": "q = (0, 1/2, 0)", "highest_frequency_cm-1": 542, "optical_frequencies_at_gamma_cm-1": [17, 75, 95, 131, 132, 137, 155, 164, 168, 178, 178, 193, 216, 227, 247, 248, 258, 271, 279, 289, 306, 308, 322, 323, 340, 358, 362, 399, 413, 432, 459, 466, 501], "highest_longitudinal_frequency_at_gamma_cm-1": 542, "frequencies_at_zone_boundary_cm-1": {"q = (0, 1/2, 0)": [-32, 47, 49, 83, 96, 103, 113, 141, 150, 151, 156, 176, 188, 190, 190, 212, 220, 229, 234, 253, 261, 275, 309, 311, 312, 334, 336, 338, 358, 408, 411, 432, 447, 477, 478, 494], "q = (1/2, 1/2, 1/2)": [-22, 46, 86, 100, 115, 119, 124, 125, 133, 146, 150, 174, 181, 182, 198, 198, 204, 213, 263, 264, 286, 288, 309, 309, 314, 317, 334, 340, 362, 376, 410, 426, 430, 462, 475, 496], "q = (1/2, 0, 1/2)": [20, 57, 70, 81, 83, 88, 113, 130, 143, 146, 162, 167, 181, 184, 204, 204, 208, 228, 249, 267, 275, 293, 306, 311, 311, 331, 344, 344, 361, 364, 413, 420, 430, 461, 476, 497], "q = (1/2, 0, 0)": [21, 81, 89, 92, 108, 108, 115, 125, 139, 153, 155, 160, 177, 180, 185, 194, 225, 247, 264, 266, 272, 276, 288, 290, 313, 322, 340, 359, 366, 375, 401, 429, 443, 450, 506, 508], "q = (1/2, 1/2, 0)": [32, 81, 87, 98, 100, 111, 119, 124, 140, 162, 170, 171, 193, 199, 201, 205, 208, 211, 239, 251, 258, 286, 293, 300, 302, 324, 336, 338, 375, 394, 411, 423, 461, 467, 490, 492], "q = (0, 0, 1/2)": [35, 74, 89, 90, 96, 111, 115, 143, 145, 150, 153, 162, 172, 177, 188, 200, 200, 258, 267, 271, 272, 275, 295, 301, 305, 324, 339, 358, 360, 370, 392, 422, 443, 450, 511, 517], "q = (0, 1/2, 1/2)": [42, 87, 93, 96, 100, 111, 126, 137, 148, 150, 150, 171, 188, 195, 203, 210, 211, 214, 242, 258, 262, 281, 298, 298, 303, 322, 339, 344, 370, 388, 400, 414, 465, 470, 490, 495]}, "dispersion_cm-1": {"(ζ, 0, 0)": {"ζ = 0": [0, 0, 0, 46, 75, 102, 131, 132, 137, 158, 164, 168, 178, 191, 193, 218, 233, 247, 248, 258, 271, 279, 293, 308, 310, 322, 323, 356, 362, 378, 399, 413, 459, 466, 501, 509], "ζ = 1/4*": [42, 46, 64, 66, 88, 115, 125, 126, 137, 151, 162, 165, 171, 180, 194, 211, 225, 248, 255, 267, 275, 283, 289, 297, 307, 316, 333, 360, 361, 376, 401, 425, 453, 455, 502, 510], "ζ = 1/2": [21, 81, 89, 92, 108, 108, 115, 125, 139, 153, 155, 160, 177, 180, 185, 194, 225, 247, 264, 266, 272, 276, 288, 290, 313, 322, 340, 359, 366, 375, 401, 429, 443, 450, 506, 508]}, "(0, ζ, 0)": {"ζ = 0": [0, 0, 0, 17, 75, 95, 131, 133, 137, 155, 164, 168, 178, 178, 193, 216, 227, 247, 252, 258, 271, 289, 306, 308, 314, 323, 336, 339, 358, 399, 413, 432, 445, 466, 478, 501], "ζ = 1/4*": [-20, 22, 45, 70, 77, 93, 128, 139, 142, 146, 153, 174, 183, 184, 214, 216, 216, 224, 248, 256, 267, 283, 307, 310, 313, 328, 337, 339, 358, 404, 412, 432, 445, 470, 479, 498], "ζ = 1/2": [-32, 47, 49, 83, 96, 103, 113, 141, 150, 151, 156, 176, 188, 190, 190, 212, 220, 229, 234, 253, 261, 275, 309, 311, 312, 334, 336, 338, 358, 408, 411, 432, 447, 477, 478, 494]}, "(0, 0, ζ)": {"ζ = 0": [0, 0, 0, 36, 75, 103, 131, 132, 137, 156, 164, 168, 178, 183, 193, 223, 247, 248, 248, 258, 271, 279, 289, 308, 309, 322, 323, 357, 358, 362, 399, 413, 459, 466, 501, 520], "ζ = 1/4*": [30, 40, 65, 77, 95, 114, 116, 126, 140, 146, 157, 171, 174, 180, 185, 210, 233, 254, 262, 262, 274, 284, 284, 304, 309, 316, 331, 358, 359, 363, 397, 422, 453, 454, 505, 519], "ζ = 1/2": [35, 74, 89, 90, 96, 111, 115, 143, 145, 150, 153, 162, 172, 177, 188, 200, 200, 258, 267, 271, 272, 275, 295, 301, 305, 324, 339, 358, 360, 370, 392, 422, 443, 450, 511, 517]}}, "density_of_states": {"bin_width_cm-1": 40, "percent_of_modes": [2, 5, 10, 12, 11, 8, 8, 13, 8, 6, 5, 6, 5, 0], "percent_imaginary": 0.3}, "mean_frequency_cm-1": null, "zero_point_energy_meV_per_atom": null, "vibrational_entropy_J_per_K_mol_atoms": null, "isochoric_heat_capacity_J_per_K_mol_atoms": null}, "structure": {"cell": {"a": 4.815, "b": 6.652, "c": 4.904, "beta": 91.54}, "sites": [["Sr", "1a", 0, 0, 0], ["Ni", "1b", 0, 0.5, 0], ["Co", "2l", 0.5, 0.265, 0.5], ["F", "2m", 0.3735, 0, 0.7046], ["F", "2n", 0.3181, 0.5, 0.7177], ["F", "4o", 0.1829, 0.2856, 0.229]], "relaxed_in": "r²SCAN+U (U = 2.4 eV on Ni and 2.3 eV on Co)", "starting_structure": "a calculated one from the Alexandria database"}, "ground_state": {"method": "r²SCAN+U", "program": "our DFT code", "energy_above_hull_meV_per_atom": 75, "magnetic_order": "antiferromagnetic"}, "notes_on_the_results": {"notes": ["There are imaginary modes at 2 of the 8 wavevectors that were calculated. The lowest calculated mode is 32i cm⁻¹ at q = (0, 1/2, 0). It has 71% of its kinetic energy on Sr and 26% on F. Sr moves furthest. So the crystal would distort at 0 K, unless zero-point motion prevents it. Heat can make such a structure stable, which harmonic phonons can't show.", "The sums over the modes don't count as values, since they need every mode to be real. With every imaginary mode, which is 0.3% of all, taken as a real one of the same size, the sums over the zone give a mean frequency of 250 cm⁻¹, a zero-point energy of 46.5 meV per atom, and at 298 K an entropy of 26.4 and a heat capacity of 21.7 J/(K·mol of atoms).", "The forces are those of its calculated antiferromagnetic order at 0 K."]}, "run_times": {"this_property": ["Our DFT code, r²SCAN+U single point (24 atoms, 32 k-points, spin-polarised): 71 s on 4 vCPUs (Intel Xeon).", "Our DFT code, r²SCAN+U single point, 101 runs (spin-polarised): from 10 s (24 atoms, 32 k-points) to 2.0 min (48 atoms, 16 k-points) on 16 vCPUs, summing to 55 min.", "Our DFT code, PBEsol+U single point, 4 runs (24 atoms, spin-polarised): from 20 s (16 k-points, light settings) to 36 s (30 k-points) on 4 vCPUs (Intel Xeon), summing to 1.7 min.", "Our DFT code, PBEsol+U search for the lowest filling of the orbitals, 2 runs (24 atoms, 12 k-points, spin-polarised, light settings): 30 s to 6.5 min each on 4 vCPUs (Intel Xeon).", "Our DFT code, PBEsol+U relaxation, 3 runs (24 atoms, spin-polarised): from 13 s (30 k-points, 6 steps) to 45 s (30 k-points, 4 steps) on 16 vCPUs, summing to 85 s.", "Our DFT code, PBEsol+U single point with band energies, 2 runs (24 atoms, 120 k-points, spin-polarised): 41 s (bands at 23 k-points) and 52 s (bands at 88 k-points) on 16 vCPUs (Intel Xeon).", "Our DFT code, PBEsol+U DFPT permittivity and Born charges with their ground state (24 atoms, 30 k-points, spin-polarised): 6.6 min on 16 vCPUs (Intel Xeon).", "phonopy, phonon spectrum and thermal properties from given force constants (12 atoms): 4 s on 4 vCPUs (AMD EPYC).", "phonopy, phonon density of states from given force constants (12 atoms): 2 s on 4 vCPUs (AMD EPYC).", "phonopy, phonon dispersion from given force constants (12 atoms): 1 s on 4 vCPUs (AMD EPYC).", "Together these used 18 vCPU-hours."]}}